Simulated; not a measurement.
{"formula": "V2CoIrSi2", "space_group": "Pm", "property": "effective masses", "method": {"name": "r²SCAN without spin–orbit coupling or phonons, as the bare bands' conductivity masses, averaged over each edge's carriers at 300 K", "program": "The DFT code and BoltzTraP2 26.3.1", "known_error": "We have no test on the edges of a gap that may lie between d levels, whose masses depend strongly on the functional."}, "notes": ["A carrier's mass is the harmonic mean over directions.", "The distance to the next band is the least at one k-point, among the states within 0.1 eV of the edge.", "Coordinates of k are in the reciprocal axes of the conventional cell.", "The remaining notes are on the crystal's structure and ground state.", "r²SCAN puts the magnetic metals Cr, Fe and Co too low in energy beside many of their compounds, so one that has been made can seem unstable, most of all where that element is among its competing phases.", "In an intermetallic compound, boride, carbide or silicide of a transition metal, the gap in r²SCAN can be too wide as well as too narrow."], "caution": "Some of these results are doubtful; see the notes after them.", "structure": {"cell": {"a": 6.819, "b": 3.918, "c": 13.028, "beta": 99.68}, "sites": [["V", "1a", 0, 0, 0], ["V", "1a", 0.237, 0, 0.749], ["V", "1a", 0.4857, 0, 0.5031], ["V", "1a", 0.7448, 0, 0.2402], ["V", "1b", 0.0113, 0.5, 0.5061], ["V", "1b", 0.2445, 0.5, 0.2396], ["V", "1b", 0.5037, 0.5, 0.0068], ["V", "1b", 0.7666, 0.5, 0.7592], ["Co", "1a", 0.1857, 0, 0.5662], ["Co", "1a", 0.6882, 0, 0.0617], ["Co", "1a", 0.9418, 0, 0.8177], ["Co", "1b", 0.1859, 0.5, 0.06], ["Ir", "1a", 0.4328, 0, 0.3093], ["Ir", "1b", 0.4384, 0.5, 0.8161], ["Ir", "1b", 0.688, 0.5, 0.5677], ["Ir", "1b", 0.936, 0.5, 0.3109], ["Si", "1a", 0.1239, 0, 0.3822], ["Si", "1a", 0.3704, 0, 0.1169], ["Si", "1a", 0.6366, 0, 0.8806], ["Si", "1a", 0.8835, 0, 0.632], ["Si", "1b", 0.1209, 0.5, 0.8795], ["Si", "1b", 0.3656, 0.5, 0.6264], ["Si", "1b", 0.624, 0.5, 0.3777], ["Si", "1b", 0.8737, 0.5, 0.1176]], "relaxed_in": "r²SCAN", "starting_structure": "a calculated one from the Open Quantum Materials Database"}, "values": {"electron_mass_mₑ": 0.44, "electron_masses_by_direction_mₑ": {"at 25° from [10−1]": 0.43, "across that direction": 0.44}, "electron_density_of_states_mass_mₑ": 0.87, "effective_density_of_conduction_states_at_300_K_per_cm3": 2e+19, "conduction_bottom_at": "Γ", "distance_to_the_next_conduction_band_eV": 0.0, "hole_mass_mₑ": 1.3, "hole_masses_by_direction_mₑ": {"along b": 1.1, "at 10° from a": 1.1, "at 10° from the normal to the ab plane": 1.8}, "hole_density_of_states_mass_mₑ": 1.7, "effective_density_of_valence_states_at_300_K_per_cm3": 5.5e+19, "valence_top_at": "zone-boundary point k = (0, 0.5, 0)", "distance_to_the_next_valence_band_eV": 0.0}, "ground_state": {"method": "r²SCAN", "program": "dft", "energy_above_hull_meV_per_atom": 65, "magnetic_order": "none"}, "notes_on_the_results": {"notes": ["The gap of these bands, 0.49 eV, is well under HSE06's with spin–orbit coupling, 1.12, but HSE06 can overstate the gaps of such compounds, so either may be the nearer."]}, "run_times": {"this_property": ["r²SCAN single point with band energies, 6 runs (24 atoms, 70 k-points): from 26 s (bands at 50 k-points) to 1.9 min (bands at 320 k-points) on 16 vCPUs (AMD EPYC), summing to 7.6 min.", "BoltzTraP2, band interpolation and Boltzmann transport (24 atoms, 13 bands, 681 irreducible k-points): 31 s on 4 vCPUs (Intel Xeon).", "Together these used 2.1 vCPU-hours."]}}